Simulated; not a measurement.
{"formula": "Y2Al3", "space_group": "Fdd2", "property": "orbital make-up of the electronic states", "method": {"name": "r²SCAN, with Löwdin's projections of the states", "program": "our DFT code", "known_error": "In our tests on 61 crystals, our DFT code and VASP agreed within 0.05 eV on a centre and 1 point on a share nine times in ten, but another choice of orbitals often changes a share by 10 to 60% of itself, and typically moves a centre by 0.1 eV, or by 0.3 for an early metal's d and 0.7 for a metal's p."}, "notes": ["Our DFT code projects the states on free atoms' orbitals, made orthogonal by Löwdin's method, and our own script averages over energy, so counts and shares are approximate.", "A shell's centre is the mean energy of the middle 80% of its filled states, over all its element's atoms, and its marks are the means around their 10% and 90% points. Its count includes its share of the bonds, so a formally empty shell has one too.", "Energies are from the Fermi level, and states are counted down to −17 eV. A shell may have gaps between its marks, so its centre is a mean and needn't be a level. Weight in a distant band can pull a mark far out, and the centre too.", "Densities of states are of both spins, and are converged to about 5%, except beside narrow peaks and in dips. Those at the Fermi level are averaged over about 0.1 eV, so beside a steep edge they take in its tail.", "The rest of the states lies in shells that aren't named, such as most elements' outer s, or in no orbital, as between the atoms. Most metals' empty p shells aren't projected on, so their neighbours' counts and shares take in part of that weight.", "The d shell of Y is wide enough to take in part of the neighbours' states, so its weight in the filled states and at the Fermi level can be too high."], "caution": "The crystal's structure or ground state is in some doubt; see the notes after the results.", "values": {"filled_shells": {"Y 4d": {"electrons_per_atom": 2.1, "centre_eV": -1.65, "lower_mark_eV": -4.9, "upper_mark_eV": -0.2}, "Al 3p": {"electrons_per_atom": 2.3, "centre_eV": -2.55, "lower_mark_eV": -6.2, "upper_mark_eV": -0.7}}, "states_at_the_fermi_level_per_eV_per_atom": 0.72, "mean_states_per_eV_per_atom_in_ranges_from_the_fermi_level": {"−1.5 to 0 eV": 0.65, "−0.3 to 0 eV": 0.68, "0 to 0.3 eV": 0.8, "0 to 1.5 eV": 0.5}, "shares_at_the_fermi_level_percent": {"Y 4d": 64, "Al 3p": 27, "the rest": 9}, "states_at_the_fermi_level_per_eV_per_atom_of_its_element": {"Y 4d": 1.16, "Al 3p": 0.32}}, "structure": {"cell": {"a": 10.136, "b": 15.065, "c": 5.906}, "sites": [["Y", "16b", 0.0777, 0.1986, 0], ["Al", "8a", 0, 0, 0.1859], ["Al", "16b", 0.0734, 0.1207, 0.5024]], "relaxed_in": "r²SCAN", "starting_structure": "a calculated one from the Alexandria database"}, "ground_state": {"method": "r²SCAN", "program": "our DFT code", "energy_above_hull_meV_per_atom": 44, "magnetic_order": "ferromagnetic", "kind_of_order_is_decided_in_this_method": false}, "notes_on_the_results": {"notes": ["Within 1.5 eV of the Fermi level the density of states, per eV and atom and averaged over about 0.1 eV, is highest (0.88) at −1.10 eV. It stays above half of that from −2.08 to −0.63 eV, which reaches beyond those 1.5 eV. Within 1.5 eV of the Fermi level it is lowest (0.24) at +1.05 eV.", "The remaining notes are on the crystal's structure and ground state.", "DFT often gives a metal weak moments that the real one lacks, so this one's may not be real."]}, "run_times": {"this_property": ["Our DFT code, r²SCAN single point with density of states (10 atoms, 8×8×8 k-mesh, 14×14×14 k-mesh for the density of states, spin-polarised): 2.5 min on 16 vCPUs (AMD EPYC)."]}}